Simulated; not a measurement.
{"formula": "Cr", "space_group": "Im-3m", "property": "relaxed structure and ground state", "method": {"name": "AM05", "program": "VASP 6.6.1", "in_general": "The crystal is relaxed with density functional theory in VASP, a plane-wave PAW code, using AM05, a GGA functional, with spin. DFT starts from a learned potential's guess (PET-MAD or PET-OMat) where that lies near the starting structure, and from the starting structure too where the guess goes far. A few collinear magnetic orders are tried wherever a moment survives, and the relaxation keeps the starting symmetry unless such an order lowers it. All this is at 0 K, for perfectly ordered crystals, without zero-point energy, spin–orbit coupling, a Hubbard U or long-range dispersion forces. VASP gives the energies, forces and stresses, and our own optimiser moves the atoms and the cell, with the stress corrected for the finite cutoff."}, "structure": {"cell": {"a": 2.811}, "sites": [["Cr", "2a", 0, 0, 0]], "relaxed_in": "AM05", "starting_structure": "a measured one from the Crystallography Open Database", "before_relaxation": {"space_group": "Im-3m", "cell": {"a": 2.884}, "sites": [["Cr", "2a", 0, 0, 0]]}}, "values": {"volume_Å3_per_atom": 11.11, "density_g_per_cm3": 7.77, "formation_energy_eV_per_atom": 0.0, "band_gap_eV": 0.0, "magnetic_order": "none"}, "measured": ["Measured at an unlisted temperature: a = 2.884 Å (National Bureau of Standards (U.S.), Circular 539, 5, 1955; COD 5000220). The relaxed volume is 7.4% smaller."], "notes_on_the_results": {"notes": ["Relaxed Cr: space group Im-3m, 1 atom in the primitive cell, 11.11 Å³ per atom, 7.77 g/cm³", "Neighbours: Cr has 14 Cr (8 at 2.43 and 6 at 2.81 Å).", "Formation energy: 0.000 eV per atom, from bcc Cr (space group Im-3m).", "Magnetism: no moments. No lower state came from starting with parallel or opposed spins.", "Band gap (AM05): none, so it is a metal. The density of states at the Fermi level, averaged over about 0.1 eV, is 0.66 per eV per atom."]}, "run_times": {"this_calculation": ["VASP, AM05 single point, 11 runs (light settings): from 6 s (1 atom, 16×16×16 k-mesh) to 41 s (4 atoms, 1,024 k-points, spin-polarised) on 16 vCPUs, summing to 4.0 min.", "The learned potential PET-OMat, finite-difference Hessian to precondition DFT's relaxation, 4 runs: from 9 s (1 atom) to 10 s (2 atoms) on 4 vCPUs (AMD EPYC), summing to 38 s.", "VASP, AM05 relaxation, 4 runs: from 17 s (1 atom, 16×16×16 k-mesh, 3 steps) to 4.6 min (2 atoms, 2,048 k-points, spin-polarised, 6 steps) on 16 vCPUs, summing to 6.4 min.", "VASP, AM05 single point with band energies (1 atom, 16×16×16 k-mesh, bands at 331 k-points): 20 s on 16 vCPUs (AMD EPYC).", "Together these used 2.9 vCPU-hours."]}}